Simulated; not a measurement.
{"formula": "Li5Pd6Sn", "space_group": "Cmmm", "property": "orbital make-up of the electronic states", "method": {"name": "r²SCAN, with Löwdin's projections of the states", "program": "our DFT code", "known_error": "In our tests on 61 crystals, our DFT code and VASP agreed within 0.05 eV on a centre and 1 point on a share nine times in ten, but another choice of orbitals often changes a share by 10 to 60% of itself, and typically moves a centre by 0.1 eV, or by 0.3 for an early metal's d and 0.7 for a metal's p."}, "notes": ["Our DFT code projects the states on free atoms' orbitals, made orthogonal by Löwdin's method, and our own script averages over energy, so counts and shares are approximate.", "A shell's centre is the mean energy of the middle 80% of its filled states, over all its element's atoms, and its marks are the means around their 10% and 90% points. Its count includes its share of the bonds, so a formally empty shell has one too.", "Energies are from the Fermi level, and states are counted down to −12 eV, or −17 for Sn 5s and Sn 5p. A shell may have gaps between its marks, so its centre is a mean and needn't be a level. Weight in a distant band can pull a mark far out, and the centre too.", "Densities of states are of both spins, and are converged to about 5%, except beside narrow peaks and in dips. Those at the Fermi level are averaged over about 0.1 eV, so beside a steep edge they take in its tail.", "These states are calculated without spin–orbit coupling, which would split Sn 5p."], "caution": "Some of these results are doubtful; see the notes after them.", "values": {"filled_shells": {"Pd 4d": {"electrons_per_atom": 9.5, "centre_eV": -2.74, "lower_mark_eV": -4.0, "upper_mark_eV": -1.5}, "Sn 5s": {"electrons_per_atom": 1.4, "centre_eV": -8.13, "lower_mark_eV": -9.3, "upper_mark_eV": -1.7}, "Sn 5p": {"electrons_per_atom": 2.7, "centre_eV": -3.84, "lower_mark_eV": -5.3, "upper_mark_eV": -0.6}}, "states_at_the_fermi_level_per_eV_per_atom": 0.22, "mean_states_per_eV_per_atom_in_ranges_from_the_fermi_level": {"−1.5 to 0 eV": 0.39, "−0.3 to 0 eV": 0.22, "0 to 0.3 eV": 0.22, "0 to 1.5 eV": 0.26}, "shares_at_the_fermi_level_percent": {"Pd 4d": 31, "Sn 5p": 22, "Sn 5s": 2, "the rest": 45}, "states_at_the_fermi_level_per_eV_per_atom_of_its_element": {"Pd 4d": 0.14, "Sn 5s": 0.051, "Sn 5p": 0.59}}, "structure": {"cell": {"a": 4.304, "b": 12.773, "c": 6.044}, "sites": [["Li", "2a", 0, 0, 0], ["Li", "4i", 0, 0.3359, 0], ["Li", "4j", 0, 0.3301, 0.5], ["Pd", "4l", 0, 0.5, 0.2406], ["Pd", "8n", 0, 0.1696, 0.2405], ["Sn", "2d", 0, 0, 0.5]], "relaxed_in": "r²SCAN", "starting_structure": "a calculated one from the Open Quantum Materials Database"}, "ground_state": {"method": "r²SCAN", "program": "our DFT code", "energy_above_hull_meV_per_atom": 0, "magnetic_order": "none"}, "notes_on_the_results": {"notes": ["Within 1.5 eV of the Fermi level the density of states, per eV and atom and averaged over about 0.1 eV, is highest (1.13) at the lower end of that range. Within 1.5 eV of the Fermi level it is lowest (0.21) at +0.60 eV.", "The rest of the states lies in shells that aren't named, such as most elements' outer s, or in no orbital, as between the atoms. At the Fermi level it is so large that the named shells are a poor description. Most metals' empty p shells aren't projected on, so their neighbours' counts and shares take in part of that weight."]}, "run_times": {"this_property": ["Our DFT code, r²SCAN single point with density of states (12 atoms, 486 k-points, 2,816-point k-mesh for the density of states): 66 s on 16 vCPUs (Intel Xeon)."]}}